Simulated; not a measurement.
{"material": "amorphous SiO₂/largely crystalline HfO₂ with an oxide layer of 75% Ti and 25% Sr", "family": "dipole layers between amorphous silica and largely crystalline hafnia", "design": {"dopant": "Ti", "codopant": "Sr", "share": 25}, "added_cations_1e14_per_cm2": {"Sr": 1.81, "Ti": 5.44}, "method": "Learned potentials made this structure. NEP89 quenched the two films, and PET-MAD relaxed them, and then, with every mass set to 25 u, melted the middle of the stack at 5000 K, held it at 3200 K for 4.5 ps, cooled it to 1400 K in 9 ps and then to 100 K, and relaxed it. r²SCAN at 500 eV (PAW, Γ point, dipole correction) then relaxed it for up to 12 steps, towards 0.12 eV/Å. Atoms tagged 0 stayed where the potentials put them, and those tagged 2 moved as one body. The undoped stacks' and crystalline oxides' values were calculated beforehand in the DFT code, with the same PAW files. A threshold shift is the vacuum step of a blank, which is the same stack with a layer of HfO₂, less this stack's.", "check_against_measurements": "This method missed its check: for six elements, differences between mean shifts were 0.32 V off, where 0.25 was allowed and predicting no change gives 0.44. That supports a large change's direction, and not its size. The other quantities are unchecked. Measured with Sr alone, in other stacks: the most negative of five caps of unknown dose (Kirsch et al., Applied Physics Letters, 2008), whose shifts were 0.25 to 0.6 V in size (Sivasubramani et al., VLSI Symposium 2007). Measured with Ti alone, in other stacks: about +0.25 V for 1 nm of its oxide (Maeng et al., Applied Physics Letters 96, 082905, 2010).", "limits": "There is no silicon channel, gate metal or fixed charge, and the layer was put at the interface by hand. The potentials have no explicit long-range electrostatics. PET-MAD's energies favour large dipoles more than r²SCAN's do, so it probably exaggerates differences between layers. The slab's free faces can set its gap. The melt's height is fixed by an assumed volume for each oxide, which the added thickness mostly repeats.", "note": "This is one small glass. Its step scatters from glass to glass by 0.6 to 1.2 V, depending on the layer, so only the mean of many is a prediction. A state's shares are as the DFT code divides it among the atoms, and another division would give other shares.", "zero_of_the_shifts": "The blank only adds HfO₂ to HfO₂, which should shift nothing, yet its vacuum step lies 0.26 ± 0.05 V from that of the stack with no layer, for an unknown cause. So the zero of these shifts is unsure by about that much, and those from the blank were mostly more negative than the measured ones.", "threshold_shift_of_all_cells_V": {"mean": -0.443, "standard_error": 0.079, "cells": 128, "mean_from_the_stack_with_no_layer": -0.178}, "r2SCAN": {"vacuum_step_hafnia_less_silica_eV": -0.712, "slab_gap_eV": 3.34, "highest_filled_state_shares": {"Si": 0.0, "O": 0.94, "Hf": 0.02, "Sr": 0.0, "Ti": 0.03}, "lowest_empty_state_shares": {"Si": 0.0, "O": 0.19, "Hf": 0.03, "Sr": 0.0, "Ti": 0.78}, "threshold_shift_V": 0.091, "largest_force_left_eV_per_angstrom": 0.082, "dopants": {"Sr": {"effective_coordination_number": 6.44, "oxygen_bond_angstrom": 2.602, "share_of_its_oxygens_on_Si": 0.65, "share_of_its_oxygens_on_Hf": 0.41}, "Ti": {"effective_coordination_number": 4.69, "oxygen_bond_angstrom": 1.894, "share_of_its_oxygens_on_Si": 0.25, "share_of_its_oxygens_on_Hf": 0.62}}, "Si_O_Si_bridges": 41, "oxygens_on_one_Si": 14, "O_O_bonds": 0}, "structure_from_the_learned_potentials": {"cell_angstrom": [10.5, 10.5, 29.0], "elements": "Si O O Si Si O O O O Si O O O Si O Si O Si O O O O Si O Si Si Si Si O O Si O O O Si Si Si Si O O O O Si O O O Si O O O O O O O O Si O O O O O O O O O Si O Si O Si O Si O O O Hf O O Hf O Hf Hf Hf O O Hf Hf O Hf O O O Hf O Hf O O O O O Hf Hf O O Hf O Hf O O O O O O Hf Hf O O Hf O O O O O Hf O Hf O O O Hf O Hf O O O Hf Hf O O Hf O O O O O Sr O O O O Ti Sr Ti O O O O O O Ti Ti O O Ti O Ti", "tags": "0111101011101010110111000111001100110100100001010011111111011110001000012122112121212112222112111121222122111121111221221211222222122112121121211111111111111111111111", "positions_angstrom": [[6.169, 8.598, 8.441], [9.208, 9.046, 16.21], [10.015, 3.262, 9.492], [9.644, 7.563, 15.673], [6.47, 5.752, 13.098], [3.147, 6.063, 6.682], [1.717, 4.317, 10.76], [7.966, 6.501, 5.939], [5.31, 7.845, 9.71], [9.956, 0.871, 11.662], [6.827, 9.861, 14.417], [3.481, 0.656, 8.102], [3.34, 7.279, 15.145], [1.668, 5.991, 7.372], [9.073, 0.523, 12.949], [1.436, 3.488, 6.073], [3.331, 0.54, 11.819], [2.242, 9.889, 11.522], [7.749, 8.847, 8.633], [0.709, 7.238, 15.946], [5.211, 1.108, 10.116], [2.442, 9.115, 10.075], [9.06, 3.06, 6.419], [9.16, 4.525, 7.063], [2.323, 1.757, 8.29], [0.199, 3.739, 10.886], [3.23, 3.998, 10.286], [1.333, 7.978, 9.652], [2.502, 4.258, 5.06], [5.231, 5.897, 5.282], [9.009, 8.007, 9.256], [8.076, 5.674, 13.193], [0.892, 1.212, 8.811], [1.892, 6.64, 8.852], [4.783, 6.595, 10.667], [5.663, 2.771, 13.871], [6.396, 6.218, 6.426], [2.108, 7.256, 12.38], [6.425, 4.864, 7.363], [9.197, 1.808, 7.452], [6.043, 6.222, 11.597], [5.918, 7.503, 7.282], [6.14, 3.351, 6.786], [2.119, 2.193, 6.737], [5.834, 2.175, 7.856], [3.053, 2.967, 9.06], [3.899, 4.96, 5.71], [3.528, 6.846, 11.709], [10.445, 3.09, 5.478], [4.702, 3.563, 6.037], [9.326, 7.945, 14.074], [5.585, 1.622, 12.682], [9.867, 4.846, 11.655], [0.071, 2.395, 11.843], [4.19, 5.255, 9.888], [4.522, 1.602, 11.474], [3.942, 3.106, 11.432], [9.207, 0.867, 10.171], [7.493, 2.953, 5.904], [2.282, 9.341, 16.221], [0.968, 7.366, 11.127], [0.006, 8.703, 9.077], [0.732, 10.397, 11.575], [9.209, 6.753, 8.27], [0.376, 6.528, 6.452], [5.028, 0.92, 8.52], [1.096, 6.453, 13.299], [9.854, 1.72, 8.935], [5.696, 10.062, 8.02], [9.309, 6.097, 6.822], [1.32, 4.409, 7.433], [2.217, 7.719, 16.25], [7.36, 10.19, 22.122], [4.294, 5.74, 19.295], [2.106, 2.455, 23.888], [5.61, 3.826, 22.412], [2.463, 4.058, 16.672], [7.454, 3.59, 18.335], [3.862, 6.41, 23.515], [5.406, 8.668, 16.584], [2.11, 3.825, 22.415], [5.65, 10.019, 18.193], [9.109, 9.077, 22.415], [5.608, 8.444, 20.02], [5.613, 5.265, 23.939], [7.407, 2.193, 19.822], [0.38, 7.867, 19.832], [7.359, 7.665, 21.931], [0.362, 6.412, 23.515], [0.357, 7.664, 21.931], [9.11, 7.706, 23.888], [3.967, 3.381, 18.418], [9.664, 6.715, 12.394], [5.612, 0.015, 23.938], [2.457, 4.936, 18.63], [5.819, 4.268, 13.303], [9.124, 8.791, 20.404], [9.114, 3.572, 20.282], [2.107, 7.705, 23.89], [0.349, 9.354, 18.357], [2.109, 9.076, 22.416], [7.362, 6.411, 23.514], [3.855, 7.664, 21.932], [7.267, 1.112, 17.946], [0.36, 1.162, 23.513], [0.36, 10.189, 22.125], [0.263, 2.452, 19.71], [7.055, 5.938, 18.796], [8.656, 0.904, 15.932], [1.813, 6.4, 19.891], [0.356, 2.413, 21.929], [0.356, 4.094, 18.249], [8.871, 6.331, 16.383], [8.909, 5.057, 17.957], [7.552, 7.67, 19.746], [9.11, 0.015, 23.938], [3.854, 2.413, 21.929], [3.965, 2.102, 19.947], [0.362, 4.941, 22.125], [2.111, 0.014, 23.939], [2.1, 3.643, 20.25], [5.607, 2.456, 23.884], [2.093, 8.891, 20.37], [3.612, 7.699, 19.672], [2.113, 5.263, 23.94], [3.86, 1.162, 23.513], [9.107, 2.456, 23.884], [3.86, 4.94, 22.125], [5.608, 7.706, 23.887], [9.11, 3.827, 22.413], [9.456, 6.586, 19.172], [7.361, 1.163, 23.511], [3.859, 10.189, 22.125], [9.148, 1.072, 19.708], [0.624, 2.88, 14.88], [5.61, 9.077, 22.414], [2.005, 10.48, 17.904], [7.356, 2.416, 21.928], [5.683, 3.515, 20.271], [9.1, 10.483, 17.79], [9.111, 5.265, 23.938], [7.553, 9.128, 18.369], [7.361, 4.942, 22.123], [5.749, 3.336, 16.741], [5.578, 0.905, 19.84], [4.289, 10.199, 14.81], [5.926, 6.782, 14.208], [2.348, 1.533, 16.567], [7.018, 2.44, 14.675], [8.916, 3.577, 16.372], [8.469, 10.051, 14.565], [9.143, 3.391, 13.809], [5.664, 4.682, 18.375], [2.416, 8.838, 12.765], [4.691, 0.918, 17.034], [5.229, 5.715, 16.896], [0.203, 1.444, 17.784], [2.188, 1.206, 19.557], [2.67, 7.066, 17.682], [0.953, 2.884, 16.519], [3.97, 2.629, 16.54], [3.708, 9.476, 18.586], [8.822, 7.625, 10.812], [5.07, 7.077, 15.789], [4.298, 2.471, 14.696], [7.474, 2.48, 16.538]]}, "structure_after_r2SCAN": {"cell_angstrom": [10.5, 10.5, 29.0], "elements": "Si O O Si Si O O O O Si O O O Si O Si O Si O O O O Si O Si Si Si Si O O Si O O O Si Si Si Si O O O O Si O O O Si O O O O O O O O Si O O O O O O O O O Si O Si O Si O Si O O O Hf O O Hf O Hf Hf Hf O O Hf Hf O Hf O O O Hf O Hf O O O O O Hf Hf O O Hf O Hf O O O O O O Hf Hf O O Hf O O O O O Hf O Hf O O O Hf O Hf O O O Hf Hf O O Hf O O O O O Sr O O O O Ti Sr Ti O O O O O O Ti Ti O O Ti O Ti", "tags": "0111101011101010110111000111001100110100100001010011111111011110001000012122112121212112222112111121222122111121111221221211222222122112121121211111111111111111111111", "positions_angstrom": [[6.169, 8.598, 8.441], [9.238, 9.133, 16.168], [10.011, 3.271, 9.462], [9.687, 7.658, 15.622], [6.496, 5.817, 13.05], [3.147, 6.063, 6.682], [1.715, 4.356, 10.702], [7.966, 6.501, 5.939], [5.3, 7.861, 9.694], [9.992, 0.91, 11.642], [6.866, 9.967, 14.388], [3.481, 0.656, 8.102], [3.382, 7.388, 15.057], [1.668, 5.991, 7.372], [9.103, 0.598, 12.927], [1.436, 3.488, 6.073], [3.356, 0.558, 11.817], [2.268, 9.905, 11.507], [7.749, 8.847, 8.633], [0.759, 7.368, 15.874], [5.219, 1.125, 10.109], [2.458, 9.135, 10.055], [9.06, 3.06, 6.419], [9.16, 4.525, 7.063], [2.323, 1.757, 8.29], [0.203, 3.775, 10.844], [3.228, 4.02, 10.254], [1.349, 7.994, 9.642], [2.502, 4.258, 5.06], [5.231, 5.897, 5.282], [9.02, 8.018, 9.247], [8.099, 5.709, 13.168], [0.892, 1.212, 8.811], [1.892, 6.64, 8.852], [4.792, 6.601, 10.643], [5.681, 2.851, 13.832], [6.396, 6.218, 6.426], [2.137, 7.263, 12.376], [6.425, 4.864, 7.363], [9.197, 1.808, 7.452], [6.079, 6.227, 11.53], [5.918, 7.503, 7.282], [6.14, 3.351, 6.786], [2.119, 2.193, 6.737], [5.834, 2.175, 7.856], [3.061, 2.974, 9.036], [3.899, 4.96, 5.71], [3.551, 6.844, 11.7], [10.445, 3.09, 5.478], [4.702, 3.563, 6.037], [9.365, 8.013, 14.026], [5.619, 1.703, 12.64], [9.869, 4.886, 11.601], [0.104, 2.432, 11.802], [4.192, 5.27, 9.855], [4.53, 1.639, 11.46], [3.925, 3.131, 11.408], [9.213, 0.873, 10.17], [7.493, 2.953, 5.904], [2.335, 9.465, 16.153], [0.995, 7.394, 11.118], [0.019, 8.707, 9.056], [0.763, 10.431, 11.557], [9.209, 6.753, 8.27], [0.376, 6.528, 6.452], [5.028, 0.92, 8.52], [1.115, 6.45, 13.276], [9.854, 1.72, 8.935], [5.696, 10.062, 8.02], [9.309, 6.097, 6.822], [1.32, 4.409, 7.433], [2.27, 7.842, 16.173], [7.4, 10.323, 22.043], [4.327, 5.868, 19.209], [2.147, 2.588, 23.809], [5.651, 3.959, 22.334], [2.494, 4.174, 16.583], [7.488, 3.695, 18.258], [3.902, 6.543, 23.436], [5.429, 8.803, 16.503], [2.15, 3.958, 22.336], [5.682, 10.134, 18.133], [9.15, 9.209, 22.336], [5.653, 8.565, 19.942], [5.653, 5.397, 23.86], [7.438, 2.313, 19.753], [0.414, 8.0, 19.76], [7.399, 7.797, 21.852], [0.402, 6.544, 23.436], [0.397, 7.796, 21.852], [9.15, 7.839, 23.809], [4.005, 3.52, 18.338], [9.693, 6.744, 12.376], [5.652, 0.148, 23.859], [2.487, 5.07, 18.549], [5.808, 4.357, 13.286], [9.164, 8.93, 20.319], [9.156, 3.719, 20.192], [2.147, 7.838, 23.811], [0.395, 9.486, 18.278], [2.149, 9.208, 22.338], [7.402, 6.544, 23.435], [3.895, 7.796, 21.853], [7.299, 1.226, 17.879], [0.4, 1.295, 23.434], [0.4, 10.322, 22.046], [0.306, 2.58, 19.634], [7.106, 6.04, 18.758], [8.712, 1.001, 15.879], [1.85, 6.53, 19.805], [0.396, 2.546, 21.85], [0.4, 4.215, 18.177], [8.924, 6.42, 16.327], [8.956, 5.155, 17.918], [7.597, 7.792, 19.672], [9.15, 0.147, 23.86], [3.894, 2.546, 21.85], [4.004, 2.246, 19.873], [0.402, 5.073, 22.046], [2.151, 0.146, 23.86], [2.144, 3.776, 20.173], [5.648, 2.589, 23.805], [2.126, 9.023, 20.286], [3.649, 7.822, 19.606], [2.153, 5.396, 23.861], [3.901, 1.295, 23.434], [9.148, 2.589, 23.805], [3.901, 5.072, 22.046], [5.648, 7.839, 23.808], [9.151, 3.96, 22.334], [9.496, 6.732, 19.07], [7.401, 1.296, 23.432], [3.9, 10.322, 22.046], [9.182, 1.21, 19.638], [0.671, 2.974, 14.792], [5.65, 9.21, 22.335], [2.05, 10.6, 17.84], [7.396, 2.548, 21.849], [5.721, 3.651, 20.192], [9.139, 10.59, 17.73], [9.152, 5.398, 23.86], [7.584, 9.242, 18.294], [7.401, 5.075, 22.044], [5.772, 3.456, 16.672], [5.611, 1.038, 19.775], [4.31, 10.336, 14.766], [5.965, 6.907, 14.109], [2.377, 1.656, 16.497], [7.037, 2.517, 14.626], [8.958, 3.674, 16.313], [8.508, 10.14, 14.54], [9.161, 3.421, 13.755], [5.702, 4.812, 18.299], [2.437, 8.851, 12.741], [4.707, 1.04, 16.999], [5.306, 5.868, 16.824], [0.242, 1.567, 17.72], [2.238, 1.34, 19.481], [2.724, 7.185, 17.598], [0.978, 2.997, 16.438], [3.983, 2.757, 16.488], [3.748, 9.588, 18.52], [8.844, 7.658, 10.804], [5.12, 7.214, 15.7], [4.317, 2.537, 14.642], [7.503, 2.596, 16.491]]}, "run_times": ["melt and quench of 2 cells with the learned potential PET-MAD, 64 runs (166 atoms): 2,059 to 6,243 s each on 4 vCPUs (AMD EPYC, Intel Xeon).", "r²SCAN relaxation, 128 runs (166 atoms): 95 to 902 s each on 16 vCPUs (AMD EPYC, Intel Xeon).", "HSE06 single point, 4 runs (166 atoms): 474 to 616 s each on 16 vCPUs (AMD EPYC)."]}